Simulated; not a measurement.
{"formula": "ZrO2", "space_group": "Pca2_1", "property": "point defect", "of": {"defect": "C on O's site", "site": ["O", "4a", 0.1342, 0.4323, 0.3582]}, "method": {"name": "DD-RSH-CAM supercell at one k-point, with the atoms relaxed from where r²SCAN left them after a search in PBEsol, and corrected for its size, with r²SCAN's changes of energy in a larger supercell of 192 atoms", "program": "VASP 6.6.1, with our DFT code for the band gap and the permittivities, and pydefect 0.10.1 for the correction", "known_error": "Four deep acceptors' levels were 0.4 to 1.2 eV deeper than measured; those tests had no larger supercell and no relaxation in the hybrid."}, "notes": ["The remaining notes are on the crystal's structure and ground state.", "The gap in r²SCAN is typically 20 to 30% too narrow, by our tests."], "caution": "Some of these results are doubtful; see the notes after them.", "values": {"host_band_gap_eV": 6.44, "stable_charges": [4, 3, 2, 0, -2], "further_charges_may_be_stable": true, "transition_levels": [{"charges": "+4/+3", "above_valence_band_eV": 3.2, "below_conduction_band_eV": 3.24}, {"charges": "+3/+2", "above_valence_band_eV": 3.47, "below_conduction_band_eV": 2.97}, {"charges": "+2/0", "above_valence_band_eV": 3.66, "below_conduction_band_eV": 2.78}, {"charges": "0/-2", "above_valence_band_eV": 3.85, "below_conduction_band_eV": 2.6}], "capture_of_a_carrier": {"charge_before": 4, "captures": "electron", "zero_phonon_line_eV": 3.24, "relaxation_energy_eV": 1.49, "mean_phonon_energy_meV": 86, "huang_rhys_factor": 17.3, "classical_barrier_to_nonradiative_capture_eV": 0.51, "emission_peak_if_radiative_eV": 1.75, "emission_width_at_300_K_eV": 0.88}}, "structure": {"cell": {"a": 5.287, "b": 5.073, "c": 5.098}, "sites": [["Zr", "4a", 0.0306, 0.2336, 0], ["O", "4a", 0.1342, 0.4323, 0.3582], ["O", "4a", 0.2294, 0.9637, 0.7512]], "relaxed_in": "r²SCAN", "starting_structure": "a calculated one from the Materials Project"}, "ground_state": {"method": "r²SCAN", "program": "our DFT code", "energy_above_hull_meV_per_atom": 17, "magnetic_order": "none"}, "notes_on_the_results": {"notes": ["Charges from +4 to −2 were calculated, in a supercell of 96 atoms whose images lie 10.6 Å apart. There, at one mean-value k-point, away from Γ, VASP relaxed 96 defect structures with PBEsol, and then, with r²SCAN, the best at each charge that the defect held. A relaxation stops, often at its first step in the second functional, once it is predicted to gain under 4 meV more in the first or 8 meV in the second, and that gain is counted. One that runs out of steps may have up to 50 meV left. The size correction (after Kumagai and Oba) uses a static permittivity of 22 to 28 by axis. Each of two sites of O had its own search through the charges. The numbers here are for the site O1, on which the defect costs least in r²SCAN, to within 0.05 eV, at a charge of +2.", "VASP then relaxed the perfect cell and seven of the defect's structures in DD-RSH-CAM, on the same lattice. The perfect cell's atoms moved by up to 0.06 Å, which gained 0.17 eV, and the defect's structures were given the same moves beforehand. The valence-band top is the perfect cell's highest level, moved by r²SCAN's step from its k-point to the true top. The gap of 6.44 eV is DD-RSH-CAM's by our DFT code on r²SCAN's structure, plus the 0.04 eV by which relaxing widened it at the cell's k-point. DD-RSH-CAM's share of exact exchange falls from 100% at short range to 20% at long range, which is the inverse of the crystal's electronic permittivity, and is half way between at 0.3 Å. Where a band edge is made of d levels whose shell isn't full, DD-RSH-CAM's gap can be far too wide: by 1 to 3 eV in the monoxides from MnO to NiO (Liu et al., 2020, J. Phys.: Condens. Matter 32, 015502). In our tests it is 0.7 eV too wide in TiO₂, whose shell is empty, and in LiCoO₂, whose cobalt has no moment, it is 6.5 eV where HSE06 gives 4.2.", "With r²SCAN, VASP also relaxed the states that are stable or nearly so in a larger supercell, of 192 atoms whose images lie 14.4 Å apart, and corrected them likewise. That changed their energies by +0.23 eV at +4, +0.10 eV at +3, +0.02 eV at +2, −0.02 eV at +1, −0.02 eV at 0, −0.01 eV at −1 and +0.03 eV at −2. DD-RSH-CAM wasn't run in that cell, and its energies at those charges are given the same changes. A still larger cell might move a level by up to as much again, either way.", "As the Fermi level rises through the gap, the defect's charge goes from +4 to +3, then +2, then 0, then −2. (+4/+3) lies 3.20 eV above the valence-band top and 3.24 eV below the conduction-band bottom. (+3/+2) lies 3.47 eV above the valence-band top and 2.97 eV below the conduction-band bottom. (+2/0) lies 3.66 eV above the valence-band top and 2.78 eV below the conduction-band bottom. It takes more than one electron at once, but there the charge +1 lies 0.02 eV higher, so near that a negative U isn't shown. (0/−2) lies 3.85 eV above the valence-band top and 2.60 eV below the conduction-band bottom. It takes more than one electron at once, but there the charge −1 lies 0.08 eV higher, so near that a negative U isn't shown.", "Counting from the valence-band top, the study from r²SCAN's energies, in HSE06's gap of 5.5 eV, has (+4/+3) at 2.41 eV; (+3/+2) at 2.65 eV; (+2/+1) at 2.95 eV; (+1/−1) at 2.97 eV; (−1/−2) at 3.26 eV. That puts (+4/+3) 3.08 eV, (+3/+2) 2.84 eV, (+2/+1) 2.54 eV, (+1/−1) 2.53 eV and (−1/−2) 2.24 eV below HSE06's conduction-band bottom.", "At a charge of −2, it has 4 Zr at 2.08 to 2.32 Å, where O had 3 Zr at 2.04 to 2.17 Å, and lies 0.5 Å off the site. At a charge of 0, it has 1 O at 1.52 Å and 3 Zr at 2.19 to 2.22 Å, where O had 3 Zr at 2.04 to 2.17 Å, and lies 0.6 Å off the site. At a charge of +2, it has 2 O at 1.44 to 1.47 Å, where O had 3 Zr at 2.04 to 2.17 Å, and lies 1.6 Å off the site. At a charge of +3, with one unpaired electron and 50% of the atoms' spin on one C, it has 2 O at 1.36 to 1.40 Å, where O had 3 Zr at 2.04 to 2.17 Å, and lies 1.6 Å off the site. At a charge of +4, it has 2 O at 1.29 Å, where O had 3 Zr at 2.04 to 2.17 Å, and lies 1.8 Å off the site.", "The defect's own relaxation in DD-RSH-CAM gained 0.18 eV at +4, 0.09 eV at +3, 0.09 eV at +2, 0.04 eV at +1, 0.04 eV at 0, 0.02 eV at −1 and 0.04 eV at −2.", "At a charge of +4 the defect can capture an electron from the conduction-band bottom, which frees 3.24 eV. The atoms then move, by 2.3 amu^½ Å in mass-weighted distance, and give 1.49 eV to phonons, so the emission peaks at 1.75 eV. Of that relaxation, 0.30 eV is the correction for the cell's size, mostly for the ions' polarisation beyond it. The motion and its forces are only those within the cell. By the forces that set off that motion, the phonons' mean energy is 86 meV, and so the Huang–Rhys factor is 17. That makes the band 0.85 eV wide at half its height in the cold, and 0.88 eV at 300 K. The two states' parabolas cross 0.51 eV up, which is the classical barrier to capture without light. Any error in DD-RSH-CAM's gap passes into these energies. Stiff modes rule the phonons' mean energy, so the Huang–Rhys factor is a lower bound. This hybrid's light wasn't checked against measurement.", "The levels on the other site are only for information, and are from r²SCAN's energies in the first supercell, counted from HSE06's valence-band top. On O2 it costs 0.03 eV less in mid-gap, and has (+4/+2) at 2.81 eV; (+2/−2) at 2.91 eV.", "No charge more positive than +4 was calculated, though it may reach one, so a level may be missing. Only the nearest neighbours are listed, so longer bonds may be left out. An element's sites are numbered in the order in which the structure lists them.", "The remaining notes are on the crystal's structure and ground state.", "The crystal lies 17 meV per atom above another structure of this formula, a measured one (COD 2300296) in space group P2_1/c."]}, "run_times": {"this_property": ["Our DFT code, r²SCAN DFPT permittivity and Born charges with their ground state (12 atoms, 72 k-points, further k-points of its own for the field's response): 13 s on 16 vCPUs (Intel Xeon).", "Our DFT code, RPA@r²SCAN dielectric matrix at one q-point with its ground state (12 atoms, 4 k-points, 1,227 empty bands, 150 eV screening cutoff): 19 s on 16 vCPUs (AMD EPYC).", "Our DFT code, DD-RSH-CAM single point (12 atoms, 36 k-points): 30 s on 16 vCPUs (Intel Xeon).", "Our DFT code, DD-RSH-CAM's screened stand-in single point with band energies (12 atoms, 36 k-points, bands at 8 k-points): 47 s on 16 vCPUs (Intel Xeon).", "Our DFT code, r²SCAN single point (12 atoms, 72 k-points): 4 s on 4 vCPUs (AMD EPYC).", "Our DFT code, HSE06 single point with band energies (12 atoms, 36 k-points, bands at 8 k-points): 55 s on 16 vCPUs (Intel Xeon).", "Our DFT code, r²SCAN single point with band energies (12 atoms, 128 k-points, bands at 4 k-points): 6 s on 4 vCPUs (AMD EPYC).", "Our DFT code, r²SCAN DFPT Γ-point phonons, permittivity and Born charges with their ground state (12 atoms, 72 k-points, further k-points of its own for the field's response): 13 s on 16 vCPUs (AMD EPYC).", "pydefect, finite-size charge corrections, 98 runs: 1 to 3 s each on 4 vCPUs, summing to 4.1 min.", "Its runs, timed or not, include those on the perfect crystal, and the semilocal search for the defect's structures."]}}